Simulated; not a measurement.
{"formula": "In3GaN4", "space_group": "Cm", "property": "point defect", "of": {"defect": "Si on Ga's site"}, "method": {"name": "HSE06 supercell at one k-point, with the atoms relaxed from where r²SCAN left them after a search in PBEsol, and corrected for its size, with r²SCAN's changes of energy in a larger supercell of 144 atoms", "program": "VASP 6.6.1, with our DFT code for the band gap and the permittivities, and pydefect 0.10.1 for the correction", "known_error": "Twenty donors' levels were 0.13 eV from measured ones on average, but the eight deeper than 0.1 eV were 0.3 off and the worst 1.2; those tests had no larger supercell and no relaxation in the hybrid."}, "notes": ["Only the nearest neighbours are listed, so longer bonds may be left out.", "A shallow level's depth isn't the hybrid's own, since the model takes its mass and permittivity from the study in r²SCAN."], "caution": "Some of these results are doubtful; see the notes after them.", "values": {"host_band_gap_eV": 1.02, "stable_charges": [1, 0], "further_charges_may_be_stable": true, "transition_levels": [{"charges": "+1/0", "above_valence_band_eV": 1.02, "below_conduction_band_eV": 0.0, "kind": "shallow donor"}]}, "structure": {"cell": {"a": 12.681, "b": 3.449, "c": 5.992, "beta": 117.93}, "sites": [["In", "2a", 0, 0, 0], ["In", "2a", 0.2441, 0, 0.9068], ["In", "2a", 0.4888, 0, 0.4893], ["Ga", "2a", 0.7457, 0, 0.4176], ["N", "2a", 0.1947, 0, 0.2137], ["N", "2a", 0.4337, 0, 0.0975], ["N", "2a", 0.6827, 0, 0.6624], ["N", "2a", 0.9213, 0, 0.5933]], "relaxed_in": "r²SCAN", "starting_structure": "an ordered model of a disordered alloy, made by putting other elements into a structure from the Materials Project or the Crystallography Open Database and relaxing it with the learned potential PET-OMat"}, "ground_state": {"method": "r²SCAN", "program": "our DFT code", "energy_above_hull_meV_per_atom": 47, "magnetic_order": "none"}, "notes_on_the_results": {"notes": ["Charges from +1 to −1 were calculated, in a supercell of 72 atoms whose images lie 10.3 Å apart. There, at one mean-value k-point, away from Γ, VASP relaxed ten defect structures with PBEsol, and then, with r²SCAN, the best at each charge that the defect held. A relaxation stops, often at its first step in the second functional, once it is predicted to gain under 4 meV more in the first or 8 meV in the second, and that gain is counted. One that runs out of steps may have up to 50 meV left. The size correction (after Kumagai and Oba) uses a static permittivity of 11.9 to 13.2 by axis, from our DFT code's perturbation theory with r²SCAN. That functional gives this crystal a direct gap of only 0.33 eV, so the permittivity is a rough one, from a coarse k-mesh that avoids the points of high symmetry.", "VASP then relaxed the perfect cell and two of the defect's structures in HSE06, on the same lattice. The perfect cell's atoms moved by up to 0.01 Å, which gained 0.01 eV, and the defect's structures were given the same moves beforehand. The valence-band top is the perfect cell's highest level, moved by r²SCAN's step from its k-point to the true top. The gap of 1.02 eV is HSE06's by our DFT code on r²SCAN's structure, plus the 0.01 eV by which relaxing widened it at the cell's k-point.", "With r²SCAN, VASP also relaxed the states that are stable or nearly so in a larger supercell, of 144 atoms whose images lie 13.2 Å apart, and corrected them likewise. That changed their energies by −0.03 eV at +1. HSE06 wasn't run in that cell, and its energies at those charges are given the same changes.", "As the Fermi level rises through the gap, the defect's charge goes from +1 to 0. (+1/0) is shallow: no deeper state of its electron was found, and a hydrogen-like model with a calculated band mass of 0.082 free-electron masses binds it by under 0.01 eV. No negative state was found to be stable in the gap.", "Counting from the valence-band top, the study from r²SCAN's energies, in HSE06's gap of 1.01 eV on r²SCAN's structure, has (+1/0) shallow, under 0.01 eV from the conduction-band bottom by a hydrogen-like model.", "At a charge of +1, it has 4 N at 1.79 to 1.84 Å, where Ga had 4 N at 1.97 to 2.04 Å.", "In HSE06 some of the charge is in a band at a charge of 0, so that state is left out.", "The defect's own relaxation in HSE06 gained 0.00 eV at +1.", "At a charge of −1 the extra electrons spread widely from each of the search's usual starting structures that settled in PBEsol, whose conduction band lies too low. So four distorted starting structures were relaxed again at a k-point where that band lies 0.84 eV higher. None gave a settled structure with those electrons localised in the gap. A DX centre isn't ruled out.", "These further numbers aren't settled. A state at a charge of 0 isn't counted, since some of the charge is in a band. If it is counted, then by HSE06's own states, at +1 and 0, (+1/0) lies 0.93 eV inside the conduction band. The energy of so spread an electron depends on the cell. At its one k-point, the perfect crystal's lowest empty level lies 1.24 eV above the conduction-band bottom, and the electron gains up to 0.13 eV by exchange with itself.", "The remaining notes are on the crystal's structure and ground state.", "Another structure of this formula, one from the Materials Project in space group P6_3mc, lies 26 meV per atom below the crystal.", "In r²SCAN, a gap as narrow as this crystal's is often half the real one, or less."]}, "run_times": {"this_property": ["Our DFT code, r²SCAN single point (8 atoms, 80 k-points): 6 s on 4 vCPUs (Intel Xeon 6975P-C).", "Our DFT code, HSE06 single point with band energies (8 atoms, 135 k-points, bands at 1 k-point): 65 s on 16 vCPUs (AMD EPYC).", "Our DFT code, r²SCAN single point with band energies (8 atoms, 225 k-points, bands at 4 k-points): 16 s on 4 vCPUs (Intel Xeon).", "Our DFT code, r²SCAN DFPT permittivity and Born charges with their ground state (8 atoms, 80 k-points): 64 s on 16 vCPUs (AMD EPYC).", "Our DFT code, r²SCAN DFPT Γ-point phonons with their ground state (8 atoms, 80 k-points): 5.4 min on 16 vCPUs (AMD EPYC).", "pydefect, finite-size charge corrections, 11 runs: 2 to 3 s each on 4 vCPUs, summing to 29 s.", "Its runs, timed or not, include those on the perfect crystal, and the semilocal search for the defect's structures."]}}